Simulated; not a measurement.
{"formula": "InGa2N3", "space_group": "Cmc2_1", "property": "point defect", "of": {"defect": "N on Ga's site"}, "method": {"name": "HSE06 supercell at one k-point, with the atoms held where r²SCAN left them after a search in PBEsol, and corrected for its size", "program": "VASP 6.6.1, with our DFT code for the band gap and the permittivities, and pydefect 0.10.1 for the correction", "known_error": "This sort of defect wasn't checked systematically, but donors' levels deeper than 0.1 eV were 0.3 eV from measured ones on average, and anion vacancies' 0.5 eV."}, "notes": ["Charges from +2 to 0 were calculated, in a supercell of 72 atoms whose images lie 9.9 Å apart. There, at one mean-value k-point, away from Γ, VASP relaxed twelve defect structures with PBEsol, and then, with r²SCAN, the best at each charge that the defect held. A relaxation stops, often at its first step in the second functional, once it is predicted to gain under 4 meV more in the first or 8 meV in the second, and that gain is counted. One that runs out of steps may have up to 50 meV left. The size correction (after Kumagai and Oba) uses a static permittivity of 10.6 to 12.0 by axis.", "Only the nearest neighbours are listed, so longer bonds may be left out.", "The remaining notes are on the crystal's structure and ground state.", "The gap in r²SCAN is typically 20 to 30% too narrow, by our tests."], "caution": "Some of these results are doubtful; see the notes after them.", "values": {"host_band_gap_eV": 2.16, "stable_charges": null, "transition_levels": [{"charges": "+2/+1", "above_valence_band_eV": 1.31, "below_conduction_band_eV": 0.85}, {"charges": "+1/0", "above_valence_band_eV": 1.98, "below_conduction_band_eV": 0.18}]}, "structure": {"cell": {"a": 9.919, "b": 5.72, "c": 5.335}, "sites": [["In", "4a", 0, 0.1751, 0], ["Ga", "8b", 0.1705, 0.3366, 0.4968], ["N", "4a", 0, 0.1926, 0.5935], ["N", "8b", 0.1804, 0.3467, 0.1304]], "relaxed_in": "r²SCAN", "starting_structure": "a calculated one from the Materials Project"}, "ground_state": {"method": "r²SCAN", "program": "our DFT code", "energy_above_hull_meV_per_atom": 12, "magnetic_order": "none"}, "notes_on_the_results": {"notes": ["VASP then ran HSE06 on three of the defect's structures and on the perfect cell, with the atoms held. Those are the states that were stable in r²SCAN or might become so, and the hybrid hasn't tested any other charge. The valence-band top is the perfect cell's highest level, moved by r²SCAN's step from its k-point to the true top, and the gap of 2.2 eV is HSE06's by our DFT code.", "The study in r²SCAN has these doubts. A separate search, for the crystal's doping limits, found this defect lower, with a formation energy at the valence-band top of 9.36 eV at a charge of −1. So which charges are stable isn't settled, nor is any level or energy that this undercuts. The hybrid ran only on its structures, so a level beside a charge of −1 isn't settled here either.", "As the Fermi level rises through the gap, the defect's charge seems to go from +2 to +1, then 0. (+2/+1) lies 1.31 eV above the valence-band top and 0.85 eV below the conduction-band bottom. (+1/0) lies 1.98 eV above the valence-band top and 0.18 eV below the conduction-band bottom. No negative state was found to be stable in the gap.", "Counting from the valence-band top, the study from r²SCAN's energies, in the same gap, has (+2/+1) at 1.22 eV; (+1/0) at 1.95 eV.", "At a charge of +2, it has 3 N at 1.35 to 1.38 Å, where Ga had 4 N at 1.95 Å (of which 1 N is now 2.83 Å away), and lies 0.7 Å off the site. At a charge of +1, with one unpaired electron and 53% of the atoms' spin on one N, it has 3 N at 1.46 Å, where Ga had 4 N at 1.95 Å (of which 1 N is now 2.53 Å away), and lies 0.4 Å off the site. At a charge of 0, it has 3 N at 1.46 to 1.53 Å, where Ga had 4 N at 1.95 Å (of which 1 N is now 2.98 Å away), and lies 0.9 Å off the site.", "At a charge of +2, HSE06 leaves a force of 1.2 eV/Å, net of any in the perfect cell, on an atom, so that state might gain up to some tenths of an eV by relaxing.", "No run was made at a negative charge, since the search stops where PBEsol shows no level of the defect's own for more electrons, so such a state isn't ruled out."]}, "run_times": {"this_property": ["Our DFT code, r²SCAN single point (12 atoms, 72 k-points): 5 s on 4 vCPUs (Intel Xeon 6975P-C).", "Our DFT code, HSE06 single point (12 atoms, 90 k-points): 46 s on 16 vCPUs (AMD EPYC).", "Our DFT code, r²SCAN single point with band energies (12 atoms, 150 k-points, bands at 4 k-points): 10 s on 4 vCPUs (AMD EPYC 9R45).", "Our DFT code, r²SCAN DFPT Γ-point phonons, permittivity and Born charges with their ground state (12 atoms, 144 k-points, 576-point k-mesh for the density and further k-points of its own for the field's response): 6.2 min on 4 vCPUs (AMD EPYC).", "pydefect, finite-size charge corrections, 11 runs: 2 to 4 s each on 4 vCPUs (AMD EPYC), summing to 30 s.", "Its runs, timed or not, include those on the perfect crystal, and the semilocal search for the defect's structures."]}}